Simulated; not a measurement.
{"formula": "Sr3Ga2", "space_group": "C2/c", "property": "Bader charges", "method": {"name": "r²SCAN, with Bader's analysis of the density", "program": "our DFT code", "known_error": "In our tests on over 100 crystals, our DFT code's and VASP's mean charges of an element differed by 0.01 e in the median, and by about 0.3 e at most, in perchlorates, where our DFT code's match a calculation with all the electrons."}, "notes": ["A Bader charge is not an oxidation state: in a salt it's usually smaller, and in an alloy it also counts how the atoms share the space.", "Our own script averages the atoms' charges, and gives any maximum of the density on a bond between two like atoms of a non-metal or metalloid to those atoms.", "Electrons between the atoms, as in an electride, count as an atom's unless the density has a maximum there."], "values": {"mean_charges_e": {"Sr": 1.2, "Ga": -1.8}, "mean_basin_volumes_Å3": {"Sr": 24.0, "Ga": 45.4}}, "structure": {"cell": {"a": 8.872, "b": 8.776, "c": 8.842, "beta": 108.89}, "sites": [["Sr", "4e", 0, 0.1738, 0.25], ["Sr", "8f", 0.2053, 0.4577, 0.9661], ["Ga", "8f", 0.0897, 0.2095, 0.6619]], "relaxed_in": "r²SCAN", "starting_structure": "a calculated one, made by putting other elements into a structure from the Materials Project or the Crystallography Open Database and relaxing it with the learned potential PET-OMat"}, "ground_state": {"method": "r²SCAN", "program": "our DFT code", "energy_above_hull_meV_per_atom": 26, "magnetic_order": "none"}, "run_times": {"this_property": ["Our DFT code, r²SCAN single point with Bader charges (10 atoms, 288 k-points): 14 s on 16 vCPUs (AMD EPYC)."]}}